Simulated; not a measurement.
{"formula": "Na4NiRuO6", "space_group": "C2", "property": "Bader charges", "method": {"name": "r²SCAN+U (U = 2.4 eV on Ni), with Bader's analysis of the density", "program": "our DFT code", "known_error": "In our tests on over 100 crystals, our DFT code's and VASP's mean charges of an element differed by 0.01 e in the median, and by about 0.3 e at most, in perchlorates, where our DFT code's match a calculation with all the electrons."}, "notes": ["A Bader charge is not an oxidation state: in a salt it's usually smaller, and in an alloy it also counts how the atoms share the space.", "Our own script averages the atoms' charges, and gives any maximum of the density on a bond between two like atoms of a non-metal or metalloid to those atoms.", "The remaining notes are on the crystal's structure and ground state.", "r²SCAN+U can choose the wrong magnetic order, or give one to a crystal that really has none."], "caution": "The crystal's structure or ground state is in some doubt; see the notes after the results.", "structure": {"cell": {"a": 5.37, "b": 9.128, "c": 5.62, "beta": 109.63}, "sites": [["Na", "2a", 0, 0, 0], ["Na", "2a", 0, 0.3165, 0], ["Na", "2a", 0, 0.6645, 0], ["Na", "2b", 0, 0.1571, 0.5], ["Ni", "2b", 0, 0.8203, 0.5], ["Ru", "2b", 0, 0.4856, 0.5], ["O", "4c", 0.1977, 0.6563, 0.7046], ["O", "4c", 0.2436, 0.4711, 0.3053], ["O", "4c", 0.238, 0.3452, 0.7177]], "relaxed_in": "r²SCAN+U (U = 2.4 eV on Ni)", "starting_structure": "a calculated one from the Open Quantum Materials Database"}, "values": {"mean_charges_e": {"Na": 0.86, "Ni": 1.39, "Ru": 2.08, "O": -1.15}, "mean_basin_volumes_Å3": {"Na": 7.5, "Ni": 8.4, "Ru": 10.0, "O": 13.5}}, "ground_state": {"method": "r²SCAN+U", "program": "our DFT code", "energy_above_hull_meV_per_atom": 25, "magnetic_order": "antiferromagnetic"}, "notes_on_the_results": {"notes": ["The remaining notes are on the crystal's structure and ground state.", "The crystal has moments on Ru, which has no U, and in our tests on such compounds the gap in r²SCAN+U was typically a third of HSE06's.", "The ground state leaves out spin–orbit coupling, which is strong on Ru, and can change or remove the moments, and with them the order and any gap."]}, "run_times": {"this_property": ["Our DFT code, r²SCAN+U single point with Bader charges (24 atoms, 144 k-points, spin-polarised): 1.7 min on 16 vCPUs (Intel Xeon)."]}}